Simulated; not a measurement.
{"formula": "MgCd4Te5", "space_group": "R3m", "property": "point defect", "of": {"defect": "In on Cd's site", "site": ["Cd", "3a", 0, 0, 0.1998]}, "method": {"name": "r²SCAN+rVV10 supercell at one k-point, searched from several starting structures in PBEsol, corrected for its size, and set against HSE06's band edges", "program": "VASP 6.6.1, with our DFT code for the band edges and the permittivity, and pydefect 0.10.1 for the correction", "known_error": "Twenty donors' levels were 0.15 eV from measured ones on average, but the seven deeper than 0.1 eV were 0.4 off and the worst 1.4; formation energies were 0.5 eV off for Schottky and Frenkel pairs, nearly all in halides, and a like calculation of neutral oxygen vacancies was 0.8 eV off."}, "notes": ["Charges from +1 to −1 were calculated, in a supercell of 70 atoms whose images lie 12.2 Å apart. There, at one mean-value k-point, away from Γ, VASP relaxed 14 defect structures with PBEsol, and then, with r²SCAN+rVV10, the best at each charge that the defect held. A relaxation stops, often at its first step in the second functional, once it is predicted to gain under 4 meV more in the first or 8 meV in the second, and that gain is counted. One that runs out of steps may have up to 50 meV left. The size correction (after Kumagai and Oba) uses a static permittivity of 9.6 to 9.8 by axis. Of three sites it is on the one that is lowest at a charge of +1, by 0.02 and 0.04 eV in PBEsol. Its other charges were started only there, and on another site its levels may differ. Of the four sites that Cd has, only three were calculated.", "Only the nearest neighbours are listed, so longer bonds may be left out.", "The remaining notes are on the crystal's structure and ground state.", "The gap in r²SCAN+rVV10 is typically 20 to 30% too narrow, by our tests.", "With spin–orbit coupling a gap in r²SCAN+rVV10 is usually too narrow, so it needn't be nearer the real one than the gap without."], "caution": "Some of these results are doubtful; see the notes after them.", "values": {"host_band_gap_eV": 1.78, "stable_charges": [1, 0], "further_charges_may_be_stable": true, "transition_levels": [{"charges": "+1/0", "above_valence_band_eV": null, "below_conduction_band_eV": null}], "formation_energy_with_fermi_level_at_valence_band_top_eV": {"+1": -0.85, "0": null, "-1": 2.7}, "formation_energy_with_fermi_level_in_mid_gap_eV": 0.04, "growth_for_these_energies": {"favours_the_defect": "most", "chemical_potentials_from_elements_at_0_K_eV": {"In": -0.01, "Cd": -0.16}, "in_equilibrium_with": ["solid CdTe from the Materials Project", "solid InTe (structure by analogy)"]}, "unpaired_electrons": {"+1": 0, "0": 1}}, "structure": {"cell": {"a": 4.601, "c": 56.287}, "sites": [["Mg", "3a", 0, 0, 0], ["Cd", "3a", 0, 0, 0.1998], ["Cd", "3a", 0, 0, 0.3991], ["Cd", "3a", 0, 0, 0.6001], ["Cd", "3a", 0, 0, 0.7995], ["Te", "3a", 0, 0, 0.1496], ["Te", "3a", 0, 0, 0.3488], ["Te", "3a", 0, 0, 0.5499], ["Te", "3a", 0, 0, 0.7493], ["Te", "3a", 0, 0, 0.9504]], "relaxed_in": "r²SCAN+rVV10", "starting_structure": "a calculated one from the Alexandria database"}, "ground_state": {"method": "r²SCAN+rVV10", "program": "our DFT code", "energy_above_hull_meV_per_atom": 1, "magnetic_order": "none"}, "notes_on_the_results": {"notes": ["Aligned by the mean electrostatic potential, HSE06's valence-band top lies 0.23 eV below r²SCAN+rVV10's, and its conduction-band bottom 0.16 eV above r²SCAN+rVV10's, whose gap is 1.39 eV with the supercell's settings. These values leave out spin–orbit coupling, which narrows the ground state's gap by 0.26 eV. Unless it is said below, a deep level stays put while those edges move, so its depth changes by that edge's shift.", "It isn't known whether the defect can turn negative.", "At a charge of +1, it has 4 Te at 2.80 Å, where Cd had 4 Te at 2.82 Å. At a charge of 0 the defect has the localised electron. 34% of its orbital is on one In, with 48% in all on four Te nearby. The In's 4 bonds to Te, of 2.80 Å, lengthen by 0.16 Å.", "At a charge of −1 it or the atoms near it can rearrange, but the best such structure that was found misses being stable by 0.08 eV where it comes nearest: it has 3 Te at 3.00 to 3.04 Å and 3 Cd at 3.26 to 3.31 Å, where Cd had 4 Te at 2.82 Å (of which 1 Te is now 4.29 Å away), and lies 1.9 Å off the site.", "These energies put the crystal 1 meV per atom above its competing phases of other formulas, which is within the functional's error, so it is taken as level with them, which narrows the chemical potentials' range or fixes them.", "These further numbers aren't settled. The distortion that traps the electron costs 0.39 eV, so that its light would peak at 1.29 eV.", "At a charge of 0 the electron is loosely trapped. In our tests such ones came out up to 1.1 eV deeper than in HSE06, so that charge's energy and levels aren't settled.", "These numbers aren't settled, and are only for information. With the Fermi level at the valence-band top, the formation energy came out at 0.83 eV at a charge of 0. A localised carrier's energy is from an orbital of the distorted cell without it, and moves with its band edge from r²SCAN to HSE06. Counted from the valence-band top, the runs put the level (+1/0) at 1.68 eV.", "With the Fermi level less than 0.85 eV above the valence-band top its energy is below zero, so it would form until it had pushed the Fermi level back."]}, "run_times": {"this_property": ["Our DFT code, r²SCAN single point, 2 runs (10 atoms): 10 s (25 k-points) and 19 s (128 k-points) on 4 vCPUs (AMD EPYC).", "Our DFT code, r²SCAN single point with band energies, 3 runs (10 atoms): from 15 s (25 k-points, bands at 7 k-points) to 30 s (64 k-points, bands at 4 k-points) on 4 vCPUs, summing to 71 s.", "Our DFT code, HSE06 single point (10 atoms, 49 k-points): 62 s on 16 vCPUs (AMD EPYC).", "Our DFT code, r²SCAN DFPT Γ-point phonons, permittivity and Born charges with their ground state (10 atoms, 100 k-points, further k-points of its own for the field's response): 2.1 min on 16 vCPUs (AMD EPYC).", "pydefect, finite-size charge corrections, 18 runs: 2 to 3 s each on 4 vCPUs (AMD EPYC), summing to 49 s.", "Its runs, timed or not, include those on the perfect crystal, and any on an element, but not those behind its hull of competing phases."]}}